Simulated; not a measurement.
{"material": "amorphous SiO₂/largely crystalline HfO₂ with an oxide layer of 50% Ag and 50% Dy", "family": "dipole layers between amorphous silica and largely crystalline hafnia", "design": {"dopant": "Ag", "codopant": "Dy", "share": 50}, "added_cations_1e14_per_cm2": {"Ag": 3.63, "Dy": 3.63}, "method": "Learned potentials made this structure. NEP89 quenched the two films, and PET-MAD relaxed them, and then, with every mass set to 25 u, melted the middle of the stack at 5000 K, held it at 3200 K for 4.5 ps, cooled it to 1400 K in 9 ps and then to 100 K, and relaxed it. r²SCAN in our DFT code at 500 eV (PAW, Γ point, dipole correction) then relaxed it for up to 12 steps, towards 0.12 eV/Å. Atoms tagged 0 stayed where the potentials put them, and those tagged 2 moved as one body. The undoped stacks' and crystalline oxides' values were calculated beforehand in our DFT code, with the same PAW files. A threshold shift is the vacuum step of a blank, which is the same stack with a layer of HfO₂, less this stack's. The learned potential is poor for open 4f shells, so it melted Y in place of Dy, and only the DFT relaxation tells the two apart. There Dy is trivalent, with its 4f electrons held in the core, so their levels are left out of the gap.", "check_against_measurements": "This method missed its check: for six elements, differences between mean shifts were 0.32 V off, where 0.25 was allowed and predicting no change gives 0.44. That supports a large change's direction, and not its size. The other quantities are unchecked. No measured shift was compared for Ag. Measured with Dy alone, in other stacks: about −0.25 V from a 1 nm cap, of which an unknown share reached the interface (Van Elshocht et al., Journal of Vacuum Science and Technology B 27, 209, 2009).", "limits": "There is no silicon channel, gate metal or fixed charge, and the layer was put at the interface by hand. The potentials have no explicit long-range electrostatics. PET-MAD's energies favour large dipoles more than r²SCAN's do, so it probably exaggerates differences between layers. The slab's free faces can set its gap. The melt's height is fixed by an assumed volume for each oxide, which the added thickness mostly repeats.", "note": "This is one small glass. Its step scatters from glass to glass by 0.6 to 1.2 V, depending on the layer, so only the mean of many is a prediction. A state's shares are as our DFT code divides it among the atoms, and another division would give other shares.", "caution": "Some of these results are doubtful; see the notes after them.", "zero_of_the_shifts": "The blank only adds HfO₂ to HfO₂, which should shift nothing, yet its vacuum step lies 0.26 ± 0.05 V from that of the stack with no layer, for an unknown cause. So the zero of these shifts is unsure by about that much, and those from the blank were mostly more negative than the measured ones.", "threshold_shift_of_all_cells_V": {"mean": -0.834, "standard_error": 0.084, "cells": 120, "mean_from_the_stack_with_no_layer": -0.566}, "r2SCAN": {"vacuum_step_hafnia_less_silica_eV": -0.784, "slab_gap_eV": 2.772, "highest_filled_state_shares": {"O": 0.9, "Si": 0.01, "Hf": 0.0, "Ag": 0.04, "Dy": 0.05}, "lowest_empty_state_shares": {"O": 0.37, "Si": 0.03, "Hf": 0.02, "Ag": 0.56, "Dy": 0.01}, "threshold_shift_V": 0.036, "largest_force_left_eV_per_angstrom": 0.116, "dopants": {"Ag": {"effective_coordination_number": 3.55, "oxygen_bond_angstrom": 2.305, "share_of_its_oxygens_on_Si": 0.87, "share_of_its_oxygens_on_Hf": 0.33}, "Dy": {"effective_coordination_number": 4.16, "oxygen_bond_angstrom": 2.2, "share_of_its_oxygens_on_Si": 0.38, "share_of_its_oxygens_on_Hf": 0.46}}, "Si_O_Si_bridges": 42, "oxygens_on_one_Si": 12, "O_O_bonds": 0}, "structure_from_the_learned_potentials": {"cell_angstrom": [10.5, 10.5, 29.0], "elements": "O Si Si O Si Si O O O O O O O O Si Si O Si O O Si O Si O O O O O O O O O Si Si Si Si O Si O O O O O O O O O Si Si Si O O Si O Si Si Si O O Si O Si O O O O O O O O Si O O O O Hf O Hf Hf O O Hf O O Hf O O O O O O O O O Hf O O O O Hf Hf O Hf Hf Hf O O Hf O Hf O O Hf Hf Hf O Hf O Hf Hf O Hf O O O O O O O O O O O O Hf O O Hf O O Hf Hf O O O Ag Ag Dy Ag O Dy Dy O O Ag O O O O Dy", "tags": "0011110101001001111010101000011110000011100111111000010001011110000010012121122121112112222211121212122112222122222112121111111221211112222112121111111111111111", "positions_angstrom": [[3.792, 8.636, 7.733], [7.759, 6.128, 6.0], [9.654, 1.223, 9.585], [4.738, 9.926, 12.188], [10.45, 8.79, 8.936], [2.141, 9.356, 10.962], [2.529, 9.743, 5.804], [4.488, 5.027, 9.943], [0.84, 8.974, 7.607], [9.58, 7.437, 8.935], [9.82, 1.981, 8.136], [0.315, 0.647, 6.116], [1.468, 10.092, 12.278], [5.934, 2.507, 5.71], [5.158, 8.145, 8.474], [4.641, 8.392, 11.632], [6.256, 1.47, 12.796], [3.162, 1.198, 9.121], [0.944, 8.65, 10.188], [5.305, 6.587, 8.092], [8.214, 5.28, 11.452], [7.894, 6.068, 7.611], [2.826, 3.26, 11.345], [7.062, 10.428, 5.664], [6.129, 2.908, 9.842], [6.581, 5.103, 5.552], [7.075, 1.338, 7.862], [5.059, 8.904, 5.427], [7.426, 7.683, 5.591], [5.204, 8.296, 10.081], [4.717, 7.828, 16.53], [6.269, 0.336, 10.302], [5.46, 3.998, 10.787], [0.003, 4.905, 6.139], [1.467, 10.311, 6.889], [2.9, 5.617, 5.933], [6.392, 8.9, 7.732], [5.436, 4.038, 6.017], [2.085, 4.645, 11.521], [5.292, 7.351, 12.647], [8.539, 1.723, 10.574], [0.161, 3.307, 5.986], [8.515, 2.015, 5.813], [4.397, 3.376, 11.861], [3.039, 8.135, 11.512], [0.54, 1.264, 10.512], [2.859, 2.616, 9.844], [6.229, 0.114, 11.958], [6.096, 1.465, 9.145], [7.073, 1.446, 6.243], [10.377, 5.223, 7.738], [4.625, 1.343, 8.441], [3.629, 8.592, 6.097], [8.732, 5.116, 9.911], [6.535, 8.962, 6.093], [9.963, 1.967, 6.516], [4.356, 5.309, 8.357], [6.684, 4.661, 11.577], [9.2, 5.596, 5.418], [0.936, 1.164, 12.094], [3.023, 10.431, 10.15], [5.734, 9.06, 16.207], [9.505, 10.098, 9.161], [1.372, 5.433, 5.465], [4.016, 4.548, 5.346], [2.956, 5.472, 7.559], [5.168, 4.098, 7.633], [2.117, 0.875, 7.962], [9.111, 4.372, 12.39], [3.246, 7.139, 5.525], [9.157, 5.873, 8.591], [7.267, 9.466, 12.435], [4.301, 7.477, 23.654], [10.285, 1.456, 13.15], [0.804, 10.291, 23.609], [6.272, 0.155, 19.469], [4.366, 9.501, 19.926], [0.803, 3.672, 22.119], [4.304, 8.923, 22.132], [2.544, 9.187, 18.002], [6.055, 5.086, 21.637], [2.312, 4.885, 19.464], [7.722, 9.129, 20.048], [5.149, 10.173, 15.256], [4.302, 3.671, 22.121], [8.126, 6.833, 11.846], [3.031, 1.515, 18.43], [6.055, 10.336, 21.647], [0.802, 5.037, 23.594], [7.801, 10.291, 23.608], [7.805, 5.038, 23.594], [2.553, 5.085, 21.638], [5.863, 6.721, 19.145], [9.196, 7.644, 14.314], [2.354, 0.078, 19.439], [7.8, 2.233, 23.65], [6.006, 9.539, 17.794], [7.8, 7.478, 23.653], [7.911, 3.784, 19.934], [6.052, 6.333, 23.224], [7.221, 7.496, 13.554], [4.301, 2.231, 23.652], [0.803, 8.925, 22.134], [0.265, 4.954, 16.93], [9.611, 2.637, 19.365], [2.554, 2.557, 21.837], [9.553, 7.81, 21.842], [7.803, 8.924, 22.133], [9.552, 10.337, 21.652], [6.163, 4.836, 19.481], [6.052, 7.81, 21.841], [2.552, 10.338, 21.65], [9.552, 6.332, 23.224], [9.551, 1.09, 23.233], [2.552, 6.333, 23.224], [0.784, 8.913, 19.977], [8.999, 7.531, 16.258], [0.803, 2.233, 23.649], [9.466, 9.899, 19.49], [6.052, 1.086, 23.231], [10.002, 3.126, 17.501], [1.141, 7.76, 18.255], [9.714, 8.762, 17.795], [0.724, 4.184, 15.22], [0.39, 0.924, 19.35], [5.894, 4.298, 17.624], [8.266, 1.024, 19.198], [9.552, 2.558, 21.838], [4.307, 10.289, 23.606], [4.275, 4.071, 19.85], [4.304, 5.037, 23.594], [0.593, 5.87, 18.799], [0.811, 3.583, 20.047], [2.917, 6.799, 18.974], [4.488, 7.971, 18.486], [9.554, 5.085, 21.637], [6.051, 2.558, 21.838], [7.802, 3.672, 22.12], [2.553, 7.811, 21.842], [2.514, 4.17, 17.64], [4.276, 2.901, 17.65], [2.553, 1.088, 23.232], [8.786, 5.613, 16.687], [0.803, 7.477, 23.653], [5.592, 1.803, 18.783], [0.717, 4.923, 13.199], [7.85, 8.668, 10.302], [7.041, 4.149, 15.725], [3.564, 5.814, 12.8], [8.422, 2.722, 14.886], [0.199, 2.125, 15.361], [8.289, 2.394, 12.736], [2.106, 1.282, 15.106], [2.278, 2.06, 12.334], [0.089, 8.78, 13.32], [4.894, 2.745, 15.764], [6.875, 5.815, 14.413], [7.154, 8.416, 15.642], [0.544, 7.006, 16.44], [4.079, 1.286, 14.374]]}, "structure_after_r2SCAN": {"cell_angstrom": [10.5, 10.5, 29.0], "elements": "O Si Si O Si Si O O O O O O O O Si Si O Si O O Si O Si O O O O O O O O O Si Si Si Si O Si O O O O O O O O O Si Si Si O O Si O Si Si Si O O Si O Si O O O O O O O O Si O O O O Hf O Hf Hf O O Hf O O Hf O O O O O O O O O Hf O O O O Hf Hf O Hf Hf Hf O O Hf O Hf O O Hf Hf Hf O Hf O Hf Hf O Hf O O O O O O O O O O O O Hf O O Hf O O Hf Hf O O O Ag Ag Dy Ag O Dy Dy O O Ag O O O O Dy", "tags": "0011110101001001111010101000011110000011100111111000010001011110000010012121122121112112222211121212122112222122222112121111111221211112222112121111111111111111", "positions_angstrom": [[3.792, 8.636, 7.733], [7.759, 6.128, 6.0], [9.638, 1.222, 9.576], [4.735, 9.972, 12.15], [10.441, 8.8, 8.937], [2.126, 9.41, 10.971], [2.529, 9.743, 5.804], [4.501, 5.052, 9.944], [0.84, 8.974, 7.607], [9.587, 7.437, 8.934], [9.82, 1.981, 8.136], [0.315, 0.647, 6.116], [1.502, 10.178, 12.292], [5.934, 2.507, 5.71], [5.158, 8.145, 8.474], [4.621, 8.439, 11.616], [6.225, 1.569, 12.692], [3.163, 1.214, 9.11], [0.919, 8.708, 10.208], [5.305, 6.587, 8.092], [8.217, 5.316, 11.445], [7.894, 6.068, 7.611], [2.787, 3.348, 11.261], [7.062, 10.428, 5.664], [6.092, 2.911, 9.859], [6.581, 5.103, 5.552], [7.075, 1.338, 7.862], [5.059, 8.904, 5.427], [7.426, 7.683, 5.591], [5.195, 8.303, 10.074], [4.673, 8.089, 16.363], [6.274, 0.329, 10.268], [5.452, 4.016, 10.803], [0.003, 4.905, 6.139], [1.467, 10.311, 6.889], [2.9, 5.617, 5.933], [6.392, 8.9, 7.732], [5.436, 4.038, 6.017], [2.028, 4.732, 11.309], [5.274, 7.4, 12.627], [8.518, 1.743, 10.546], [0.161, 3.307, 5.986], [8.515, 2.015, 5.813], [4.336, 3.463, 11.867], [3.019, 8.178, 11.51], [0.522, 1.266, 10.495], [2.871, 2.649, 9.794], [6.216, 0.173, 11.93], [6.093, 1.478, 9.141], [7.073, 1.446, 6.243], [10.377, 5.223, 7.738], [4.625, 1.343, 8.441], [3.629, 8.592, 6.097], [8.721, 5.113, 9.903], [6.535, 8.962, 6.093], [9.963, 1.967, 6.516], [4.356, 5.309, 8.357], [6.698, 4.652, 11.586], [9.2, 5.596, 5.418], [0.916, 1.226, 12.076], [3.023, 10.463, 10.15], [5.729, 9.29, 16.047], [9.479, 10.101, 9.142], [1.372, 5.433, 5.465], [4.016, 4.548, 5.346], [2.956, 5.472, 7.559], [5.168, 4.098, 7.633], [2.117, 0.875, 7.962], [9.138, 4.438, 12.389], [3.246, 7.139, 5.525], [9.157, 5.873, 8.591], [7.269, 9.549, 12.423], [4.254, 7.78, 23.488], [10.255, 1.514, 13.12], [0.756, 10.594, 23.443], [6.236, 0.429, 19.3], [4.325, 9.784, 19.761], [0.756, 3.975, 21.953], [4.256, 9.226, 21.966], [2.5, 9.469, 17.834], [6.008, 5.39, 21.472], [2.274, 5.191, 19.332], [7.684, 9.409, 19.888], [5.186, 10.398, 15.069], [4.255, 3.974, 21.955], [8.085, 6.879, 11.776], [2.961, 1.82, 18.308], [6.007, 10.64, 21.482], [0.755, 5.34, 23.428], [7.753, 10.594, 23.442], [7.758, 5.341, 23.428], [2.506, 5.388, 21.472], [5.811, 7.011, 18.976], [9.186, 7.749, 14.22], [2.308, 0.35, 19.278], [7.753, 2.536, 23.484], [5.97, 9.809, 17.62], [7.753, 7.781, 23.487], [7.865, 4.063, 19.765], [6.004, 6.636, 23.058], [7.214, 7.598, 13.491], [4.253, 2.534, 23.486], [0.756, 9.228, 21.968], [0.339, 5.163, 16.814], [9.571, 2.898, 19.236], [2.506, 2.86, 21.671], [9.506, 8.113, 21.676], [7.755, 9.227, 21.967], [9.504, 10.64, 21.486], [6.123, 5.134, 19.328], [6.004, 8.113, 21.675], [2.504, 10.641, 21.484], [9.504, 6.635, 23.058], [9.504, 1.393, 23.067], [2.505, 6.636, 23.058], [0.74, 9.187, 19.815], [8.981, 7.685, 16.162], [0.755, 2.536, 23.483], [9.421, 10.164, 19.32], [6.004, 1.389, 23.065], [9.983, 3.364, 17.375], [1.107, 8.033, 18.103], [9.668, 8.984, 17.648], [0.654, 4.356, 15.08], [0.345, 1.19, 19.207], [5.835, 4.565, 17.483], [8.219, 1.289, 19.005], [9.504, 2.861, 21.673], [4.259, 10.592, 23.44], [4.228, 4.366, 19.684], [4.256, 5.34, 23.428], [0.563, 6.163, 18.675], [0.768, 3.874, 19.884], [2.889, 7.082, 18.814], [4.438, 8.26, 18.314], [9.506, 5.388, 21.471], [6.003, 2.861, 21.672], [7.754, 3.975, 21.954], [2.506, 8.114, 21.676], [2.416, 4.47, 17.482], [4.227, 3.178, 17.52], [2.505, 1.391, 23.066], [8.797, 5.782, 16.623], [0.755, 7.78, 23.487], [5.538, 2.073, 18.632], [0.873, 4.97, 13.078], [7.799, 8.68, 10.258], [7.139, 4.305, 15.709], [3.472, 5.899, 12.834], [8.406, 2.777, 14.841], [0.149, 2.293, 15.309], [8.267, 2.466, 12.703], [2.078, 1.472, 15.011], [2.222, 2.179, 12.274], [0.13, 8.896, 13.358], [4.848, 2.94, 15.66], [6.917, 5.914, 14.358], [7.14, 8.582, 15.53], [0.533, 7.216, 16.297], [4.041, 1.504, 14.264]]}, "notes_on_the_results": {"known_limit": "Where our DFT code holds a lanthanide's 4f shell in the core, it uses pslibrary's PAW files with an added f projector. That projector was set by agreement with VASP, so a repeat in VASP isn't wholly independent. "}, "run_times": ["melt and quench of 2 cells with the learned potential PET-MAD, 64 runs (160 atoms): 2,062 to 4,887 s each on 4 vCPUs (AMD EPYC, Intel Xeon).", "r²SCAN relaxation in our DFT code, 120 runs (160 atoms): 135 to 909 s each on 16 vCPUs (AMD EPYC, Intel Xeon).", "HSE06 single point in our DFT code, 3 runs (160 atoms): 547 to 818 s each on 16 vCPUs (AMD EPYC)."]}